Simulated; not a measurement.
{"formula": "CdMnGa4S8", "space_group": "P-4", "property": "magnetic ground state among collinear orders", "method": {"name": "r²SCAN", "program": "dft", "known_error": "On insulators without a U in our tests, it told rightly whether a magnet has a net moment or is an antiferromagnet in 124 of 135, missed measured ordered moments by 0.4 μB on average, and gave an order to 9 of 22 that really have none. Its competing phases and elements may have used any of our builds. Put on one zero, their energies agreed within 0.13 meV per atom in nine of ten, but about one magnetic run in fifty ended in another state."}, "notes": ["The moments are spins alone, and a site's is that within a sphere whose radius is about 0.4 of its atom's shortest bond."], "caution": "Some of these results are doubtful; see the notes after them.", "values": {"magnetic_order": "antiferromagnetic", "kind_of_order_is_decided_in_this_method": true, "net_moment_μB_per_formula_unit": 0.0, "site_moments_μB": {"Mn": [4.24, -4.24]}, "list_of_orders": [{"order": "the ground state's order (spins opposed in half of the Mn–Mn pairs at 5.53 Å and all at 10.25 Å)", "energy_meV_per_magnetic_atom": -5.0}, {"order": "spins opposed in half of the Mn–Mn pairs at 5.53 Å and none at 10.25 Å", "energy_meV_per_magnetic_atom": -4.9}, {"order": "spins opposed in all of the Mn–Mn pairs at 5.53 Å and all at 10.25 Å", "energy_meV_per_magnetic_atom": -1.7}, {"order": "spins opposed in all of the Mn–Mn pairs at 5.53 Å and none at 10.25 Å", "energy_meV_per_magnetic_atom": -1.5}, {"order": "parallel spins", "energy_meV_per_magnetic_atom": 0}]}, "structure": {"cell": {"a": 5.527, "c": 10.248}, "sites": [["Cd", "1a", 0, 0, 0], ["Mn", "1d", 0.5, 0.5, 0.5], ["Ga", "1b", 0, 0, 0.5], ["Ga", "1c", 0.5, 0.5, 0], ["Ga", "2g", 0, 0.5, 0.2524], ["S", "4h", 0.2359, 0.2412, 0.3707], ["S", "4h", 0.2695, 0.2684, 0.863]], "relaxed_in": "r²SCAN", "starting_structure": "a calculated one, made by putting other elements into a structure from the Materials Project or the Crystallography Open Database and relaxing it with the learned potential PET-OMat"}, "ground_state": {"method": "r²SCAN", "program": "dft", "energy_above_hull_meV_per_atom": 1}, "notes_on_the_results": {"notes": ["By their coarse meshes of k-points, the list's energies can be several meV off.", "Spins are opposed in half of the Mn–Mn pairs at 5.53 Å and in all at 7.82 Å. The spins form alternating (101) layers, 4.9 Å apart.", "This is the lowest state found from six collinear starts. The list's distances and energies, per Mn, are from rougher runs with fewer k-points, on the structure relaxed from parallel spins. With the full k-points, and relaxed only where that promised a gain, this state lies 4.8 meV per Mn below parallel spins. Relaxing this order promised next to no gain, so its structure is the one to which the parallel start relaxed. The list leaves out further states, from −0.1 up.", "Without a U, the gap in r²SCAN of a compound with moments on an open d shell can be several times too narrow."]}}